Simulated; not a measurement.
{"formula": "Mg4Ir2SnSi", "space_group": "P-6m2", "property": "Bader charges", "method": {"name": "r²SCAN, with Bader's analysis of the density", "program": "our DFT code", "known_error": "In our tests on over 100 crystals, our DFT code's and VASP's mean charges of an element differed by 0.01 e in the median, and by about 0.3 e at most, in perchlorates, where our DFT code's match a calculation with all the electrons."}, "notes": ["Sites are numbered by element in the order of the structure's list, and are given only where an element's atoms differ by 0.05 e or more.", "A Bader charge is not an oxidation state: in a salt it's usually smaller, and in an alloy it also counts how the atoms share the space.", "Our own script averages the atoms' charges, and gives any maximum of the density on a bond between two like atoms of a non-metal or metalloid to those atoms.", "Electrons between the atoms, as in an electride, count as an atom's unless the density has a maximum there.", "The values leave out spin–orbit coupling."], "values": {"mean_charges_e": {"Mg": 1.56, "Ir": -3.07, "Sn": 0.0, "Si": -0.1}, "charges_of_unlike_sites_e": {"Ir1": -3.03, "Ir2": -3.1}, "mean_basin_volumes_Å3": {"Mg": 6.3, "Ir": 37.1, "Sn": 23.6, "Si": 20.6}}, "structure": {"cell": {"a": 4.368, "c": 8.705}, "sites": [["Mg", "2g", 0, 0, 0.335], ["Mg", "2h", "1/3", "2/3", 0.1761], ["Ir", "1a", 0, 0, 0], ["Ir", "1d", "1/3", "2/3", 0.5], ["Sn", "1e", "2/3", "1/3", 0], ["Si", "1f", "2/3", "1/3", 0.5]], "relaxed_in": "r²SCAN", "starting_structure": "a calculated one from the Open Quantum Materials Database"}, "ground_state": {"method": "r²SCAN", "program": "our DFT code", "energy_above_hull_meV_per_atom": 64, "magnetic_order": "none"}, "run_times": {"this_property": ["Our DFT code, r²SCAN single point with Bader charges (8 atoms, 726 k-points): 24 s on 4 vCPUs (AMD EPYC)."]}}